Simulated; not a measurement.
{"property": "segregation of a dopant, solute or vacancy to a planar fault", "host": "Pt", "host_structure": "fcc", "fault": "coherent twin boundary on (1 1 1)", "guest": "Be on a site of Pt", "series": ["Guests on sites of Pt at the coherent twin boundary on (1 1 1) in fcc Pt"], "definition": "A segregation energy is that of the cell with the guest at a site, less that with it at the reference, 9.1 Å from the fault's middle. A negative one means that the fault binds the guest.", "method": "r²SCAN, with plane waves and PAW, in a fixed periodic cell of 192 sites, in which the faults lie 18 Å apart and the guest 9.7 Å from its images. The learned potential PET-MAD, which knows no charge, relaxed 15 starts, with the guest or its neighbours pushed off each site. r²SCAN relaxed every atom, from each ideal site and from a form off it, keeping each start's symmetry. The plane waves faded out smoothly about a cutoff of 570 eV, with Gaussian smearing of 0.2 eV, and energies are taken to zero width. It was relaxed on 4×4×1 k-points, and its energy is on 7×7×2. The DFT code's search for lower electronic states ran on each final structure, on the coarser mesh, and included magnetic ones. PBEsol and RPBE repeated the main sites as single points on r²SCAN's structures, at 330 and 330 eV. The structures were scaled by 0.994 for PBEsol and 1.013 for RPBE, which brings the pure host to that functional's own volume. There is no spin–orbit coupling, and no vibration or temperature. Neighbours are listed out to 3.40 Å, or to 1.22 times the nearest one's distance if that is more.", "known_errors": "No segregation energy has been checked directly. The changes that they imply in an intrinsic fault's energy missed their check against four measured alloys of Cu and Ag, with 5 to 10% of solute: all fell, as measured, but the median error was 75% (8 mJ/m²), and the three of Cu fell too far. Wider or longer cells, or denser k-meshes, moved the energies of ten substitutional solutes in nonmagnetic elemental metals by 0.005 eV (5%) on average, and at most by 0.02. Larger cells weren't tried in compounds. A search with three times the starts and no symmetry changed one of 13 cases drawn at random, none of them an interstitial, by over 0.01 eV. That was Ni in TiN, by 0.06, which can leave its site in several directions. A metal's expansion is an estimate, corrected by the finer mesh's stress and a guessed stiffness, and can differ by 0.05 Å from its relaxed structure's.", "segregation_energy_on_the_site_nearest_the_fault's_middle_eV": {"r2SCAN": 0.051, "PBEsol": 0.037, "RPBE": 0.038}, "agreement": "The methods agree on the sign. They span 0.014, or 33% of their mean size.", "lowest_site_near_the_fault": {"height_ang": -4.57, "segregation_energy_eV": {"r2SCAN": -0.025, "PBEsol": -0.021, "RPBE": -0.022}}, "sites": [{"height_ang": 0.0, "segregation_energy_eV": {"r2SCAN": 0.051, "PBEsol": 0.037, "RPBE": 0.038}, "r2SCAN": {"without_the_guest": {"stacking": "hexagonal", "neighbours_ang": "6 Pt at 2.787, 6 Pt at 2.808", "bader_charge_e": -0.01}, "neighbours_ang": "3 Pt at 2.708, 3 Pt at 2.714, 4 Pt at 2.720, 2 Pt at 2.724", "move_off_the_site_ang": 0.01, "bader_charge_e": 1.62, "segregation_on_the_coarser_mesh_eV": 0.051}}, {"height_ang": -2.3, "segregation_energy_eV": {"r2SCAN": 0.024, "PBEsol": 0.014, "RPBE": 0.017}, "r2SCAN": {"without_the_guest": {"stacking": "cubic", "neighbours_ang": "9 Pt at 2.786, 3 Pt at 2.808", "bader_charge_e": 0.0}, "neighbours_ang": "2 Pt at 2.638, 1 Pt at 2.643, 4 Pt at 2.726, 2 Pt at 2.732, 3 Pt at 2.790", "move_off_the_site_ang": 0.12, "bader_charge_e": 1.62, "segregation_on_the_coarser_mesh_eV": 0.026}}, {"height_ang": -4.57, "segregation_energy_eV": {"r2SCAN": -0.025, "PBEsol": -0.021, "RPBE": -0.022}, "r2SCAN": {"without_the_guest": {"stacking": "cubic", "neighbours_ang": "12 Pt at 2.786", "bader_charge_e": 0.0}, "neighbours_ang": "3 Pt at 2.652, 6 Pt at 2.727, 3 Pt at 2.741", "move_off_the_site_ang": 0.05, "bader_charge_e": 1.63, "segregation_on_the_coarser_mesh_eV": -0.03}}, {"height_ang": -6.85, "segregation_energy_eV": {"r2SCAN": -0.009}, "r2SCAN": {"without_the_guest": {"stacking": "cubic", "neighbours_ang": "12 Pt at 2.787", "bader_charge_e": 0.0}, "neighbours_ang": "3 Pt at 2.693, 3 Pt at 2.703, 6 Pt at 2.727", "move_off_the_site_ang": 0.0, "bader_charge_e": 1.63, "segregation_on_the_coarser_mesh_eV": -0.008}}, {"height_ang": -9.12, "role": "the reference", "stands_at_eV": 0.0, "r2SCAN": {"without_the_guest": {"stacking": "cubic", "neighbours_ang": "12 Pt at 2.787", "bader_charge_e": 0.0}, "neighbours_ang": "6 Pt at 2.700, 6 Pt at 2.727", "move_off_the_site_ang": 0.0, "bader_charge_e": 1.63}}], "change_in_the_fault's_energy_for_each_percent_of_those_sites_mJ_per_m2": {"about": "It's an estimate for dilute guests spread at random, with no segregation. One part sums the energies on the 5 atomic planes of Pt nearest the fault, and is uncertain by about 1.1, from the reference alone. The other is from the fault's own stress, as each per cent changes the lattice by −0.112%, taken as alike along all axes.", "r2SCAN": -1.1, "its_parts": {"from_the_sites": 1.2, "from_the_lattice": -2.2}}, "relaxation_volume_at_the_reference_from_the_cell's_pressure_r2SCAN_ang3": -5.1, "clean_fault_r2SCAN": {"energy_mJ_per_m2": 163, "expansion_along_the_normal_ang": 0.04, "volume_for_each_site_ang3": 15.34}, "perfect_crystal_r2SCAN": {"space_group": "Fm-3m (225)", "unstrained_cell_to_which_the_indices_refer": {"a_ang": 3.942, "b_ang": 3.942, "c_ang": 3.942, "alpha": 90.0, "beta": 90.0, "gamma": 90.0}, "bulk_modulus_at_fixed_shape_and_sites_GPa": 271}, "structures_r2SCAN": {"about": "The atoms are those nearest the guest, in Å from it, with z along the fault's normal.", "cell_ang": [[8.361, -4.827, 0.0], [0.0, 9.655, 0.0], [0.0, 0.0, 36.49]], "at_a_height_of_0.0_ang": ["Be 0.000 0.000 0.000", "Pt -1.355 0.783 -2.206", "Pt 0.003 -1.572 -2.207", "Pt 1.363 0.783 -2.207", "Pt -1.356 0.783 2.214", "Pt 0.003 -1.571 2.215", "Pt 1.362 0.783 2.215", "Pt -2.719 -0.020 0.004", "Pt -1.342 2.365 0.004", "Pt 1.347 2.365 0.004", "Pt -1.374 -2.349 0.004", "Pt 2.724 -0.020 0.004", "Pt 1.380 -2.349 0.004", "Pt -2.816 -1.630 -2.284", "Pt 0.004 3.253 -2.284", "Pt -2.816 -1.630 2.292", "Pt 2.823 -1.630 -2.284", "Pt 0.003 3.254 2.292", "Pt 2.822 -1.630 2.292", "Pt -1.389 -0.806 -4.507", "Pt 0.004 1.606 -4.507", "Pt 1.397 -0.807 -4.507", "Pt -1.389 -0.806 4.515", "Pt 0.004 1.606 4.515", "Pt 1.397 -0.806 4.515", "Pt -4.154 2.399 0.004", "Pt 4.159 2.399 0.004", "Pt 0.003 -4.801 0.004", "Pt -2.753 3.206 -2.285", "Pt -4.153 0.781 -2.285"], "at_the_reference": ["Be 0.000 0.000 0.000", "Pt 1.356 0.783 -2.199", "Pt -1.356 -0.783 2.199", "Pt 1.356 -0.783 2.199", "Pt 0.000 -1.566 -2.199", "Pt 0.000 1.566 2.199", "Pt -1.356 0.783 -2.199", "Pt 1.363 2.361 0.000", "Pt 2.727 0.000 0.000", "Pt -1.363 -2.361 0.000", "Pt 1.363 -2.361 0.000", "Pt -2.727 0.000 0.000", "Pt -1.363 2.361 0.000", "Pt 2.814 1.624 2.266", "Pt -2.814 -1.624 -2.266", "Pt 0.000 -3.249 2.266", "Pt 2.814 -1.624 -2.266", "Pt -2.814 1.624 2.266", "Pt 0.000 3.249 -2.266", "Pt 1.393 0.804 4.499", "Pt -1.393 -0.804 -4.499", "Pt 0.000 -1.608 4.499", "Pt 1.393 -0.804 -4.499", "Pt -1.393 0.804 4.499", "Pt 0.000 1.608 -4.499", "Pt -4.155 -0.783 2.258", "Pt 2.756 3.206 -2.258", "Pt -2.756 -3.206 2.258", "Pt 4.155 0.783 -2.258", "Pt -1.399 -3.990 -2.258"]}, "run_times": ["r²SCAN relaxation of the perfect crystal, in the DFT code (1 atoms): 16 s on 8 vCPUs (AMD EPYC).", "r²SCAN relaxation of a fault, with single points of it and of the perfect crystal, in the DFT code, in which at least one calculation stopped for want of memory (16 atoms): 1,510 s on 16 vCPUs (Intel Xeon).", "a search of a guest's sites and forms on the learned potential PET-MAD (192 atoms): 97 s on 16 vCPUs (AMD EPYC).", "r²SCAN runs of the wide cell without a guest, in the DFT code (192 atoms): 135 s on 16 vCPUs (AMD EPYC).", "r²SCAN runs of the wide cell without a guest, in the DFT code (192 atoms): 38 s on one H100.", "r²SCAN relaxation and single point of a guest at one site, in the DFT code, 9 runs (192 atoms): 88 to 209 s each on one H100.", "r²SCAN relaxation and single point of a guest at one site, in the DFT code (192 atoms): 3,297 s on 32 vCPUs (AMD EPYC 9755).", "PBEsol search for the perfect crystal's volume, in the DFT code (1 atoms): 5 s on 8 vCPUs (AMD EPYC).", "PBEsol single points on r²SCAN's structures, in the DFT code, 3 runs (192 atoms): 692 to 1,918 s each on 16 vCPUs (AMD EPYC 9755, Intel Xeon 6975P-C).", "PBEsol single points on r²SCAN's structures, in the DFT code (192 atoms): 49 s on one H100.", "RPBE search for the perfect crystal's volume, in the DFT code (1 atoms): 5 s on 8 vCPUs (AMD EPYC).", "RPBE single points on r²SCAN's structures, in the DFT code, 2 runs (192 atoms): 1,061 to 2,169 s each on 16 vCPUs (AMD EPYC 9755, Intel Xeon).", "RPBE single points on r²SCAN's structures, in the DFT code, 2 runs (192 atoms): 39 to 52 s each on one H100."]}